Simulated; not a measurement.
{"formula": "Mg2GaAl", "space_group": "C2/m", "property": "optical response and colour of a metal", "method": {"name": "r²SCAN", "program": "dft", "known_error": "In our tests on 21 metals, its reflectance near 633 nm missed the measured one by 4 percentage points in the median, but by 19 to 28 in copper, TiN and AuAl₂, and in an earlier test by 38 in VN."}, "notes": ["The spectrum is that of independent particles, without local fields or spin–orbit coupling. The free electrons' damping isn't calculated, but taken as 0.1 eV. The transitions between bands are smeared by 0.1 eV, and their lifetimes, which would smooth peaks and dips, are left out.", "A reflectance is a flat surface's at normal incidence, and the colour is that of its mirror reflection in daylight. They and ε are means over polarisations. The film is free-standing and has that mean ε, and the sunlight is AM1.5G. The sphere is far smaller than the wavelength, and a value for a range is a mean over photon energy. The dip is the lowest clear local minimum from 390 to 750 nm, and its place is only rough.", "The lowest plasmon is taken as the first energy at which ε₁ rises through zero with an ε₂ under 2, or under 5 if that zero is sharp. The strongest peak of energy loss can lie far higher. Over 8 eV ε₁ often grazes zero, so the plasmon can be many eV wide, and another zero could have counted. Its energy hasn't been tested against measurement."], "structure": {"cell": {"a": 9.353, "b": 4.234, "c": 8.526, "beta": 117.77}, "sites": [["Mg", "2a", 0, 0, 0], ["Mg", "2c", 0, 0, 0.5], ["Mg", "4i", 0.4866, 0, 0.2423], ["Ga", "4i", 0.2538, 0, 0.8606], ["Al", "4i", 0.2483, 0, 0.3814]], "relaxed_in": "r²SCAN", "starting_structure": "a calculated one from the Alexandria database"}, "values": {"unscreened_plasma_energy_of_free_electrons_eV": 8.37, "least_unscreened_plasma_energy_over_polarisations_eV": 7.85, "polarisation_of_plasmon_and_onset": "none, as they are those of the mean ε", "lowest_plasmon_eV": 13.32, "interband_onset_eV": null, "reflectance_percent": {"450 nm": 82, "550 nm": 78, "633 nm": 75, "650 nm": 75}, "permittivity_at_633_nm": {"ε1": -24, "ε2": 33}, "dip_in_reflectance": {"wavelength_nm": 700, "reflectance_percent": 73}, "interband_ε2": {"0.5 eV": 86, "0.75 eV": 39, "1 eV": 23, "1.25 eV": 33, "1.5 eV": 29, "2 eV": 32, "3 eV": 9.5, "5 eV": 1.6}, "plasmonic_quality_−ε1/ε2_at_633_nm": 0.71, "colour_CIELAB": {"L*": 91, "a*": 0, "b*": -3, "C*": 3}, "sunlight_absorbed_by_an_opaque_piece_percent": 19, "daylight_through_a_10_nm_film_percent": 11, "width_of_hyperbolic_range_eV": 0.0, "absorption_of_a_small_sphere_in_water_um2_per_um3": {"400 to 700 nm": 6.0, "700 to 1350 nm": 2.6}, "mean_interband_ε2_from_800_to_2500_nm": 38}, "ground_state": {"method": "r²SCAN", "program": "dft", "energy_above_hull_meV_per_atom": 55, "magnetic_order": "none"}, "notes_on_the_results": {"notes": ["The free electrons' plasma energy is 8.37 eV (8.6 along b, 8.6 at 4° from c and 7.9 nearly perpendicular to the bc plane). With the transitions between bands, the lowest plasmon lies at 13.32 eV, where the mean ε₁ rises through zero and ε₂, with the free electrons' part, is 0.07.", "Up to 8 eV, the mean ε₂ of the transitions between bands has a local peak of 36 at 1.3 eV. It is already over 1 at 0.3 eV, the lowest energy that is looked at, so no onset is given. A clear window, in which it stays under 1 just above the plasmon, is looked for only where the plasmon lies under 5 eV.", "At 633 nm, by axis, ε is −31 + 32i along c, −29 + 32i along b and −11 + 35i perpendicular to the bc plane. Depending on the polarisation, the reflectance runs from 68 to 79%, a contrast of 11 points.", "The absorption of a small sphere of it in water has no strong, clear peak between 0.5 and 5 eV, but rises to 64 μm² per μm³ by 5 eV. The sphere's plasmon needs ε₁ near −3.5 and a small ε₂."]}, "run_times": {"this_property": ["r²SCAN single point with independent-particle optics (8 atoms, 400 k-points, 200-point k-mesh for the optics, 82 bands, k·p interpolation between the k-points): 2.3 min on 4 vCPUs (AMD EPYC)."]}}